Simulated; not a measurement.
{"formula": "Cr3O4", "space_group": "I4_1/amd", "property": "electric field gradients and quadrupole couplings", "method": {"name": "r²SCAN+U (U = 1 eV on Cr)", "program": "dft", "known_error": "In our tests on 74 crystals, none a known magnet or with a U, 83 quadrupole couplings lay typically 10% from the measured ones, but small ones can be far off, and in four salts with nearly degenerate d orbitals Fe's Mössbauer splittings were mostly 1.6 to 3 times too large."}, "notes": ["The gradients are for atoms at rest. Vzz is the tensor's principal value of largest size. A coupling is the size of eQVzz/h, for the isotope's tabulated quadrupole moment Q (Stone, IAEA, INDC(NDS)-0833, 2021). A site's number counts its element's sites in the structure's order.", "The remaining notes are on the crystal's structure and ground state.", "In our tests on oxides, the gap in r²SCAN with a U missed measured ones by 0.5 eV on average, and was about as often too wide as too narrow.", "r²SCAN+U can choose the wrong magnetic order, or give one to a crystal that really has none."], "caution": "The crystal's structure or ground state is in some doubt; see the notes after the results.", "values": {"sites": {"Cr1": {"Vzz_1e21_V_per_m2": -4.53, "asymmetry": 0.17, "isotope": "53Cr", "quadrupole_coupling_size_MHz": 16.4, "highest_NQR_line_MHz": 8.25}, "Cr2": {"Vzz_1e21_V_per_m2": 1.8, "asymmetry": 0.28, "isotope": "53Cr", "quadrupole_coupling_size_MHz": 6.54, "highest_NQR_line_MHz": 3.31}, "O": {"Vzz_1e21_V_per_m2": -1.33, "asymmetry": 0.06, "isotope": "17O", "quadrupole_coupling_size_MHz": 0.821, "highest_NQR_line_MHz": 0.246}}}, "structure": {"origin_choice": 2, "cell": {"a": 6.201, "c": 7.571}, "sites": [["Cr", "4a", 0, 0.75, 0.125], ["Cr", "8d", 0, 0, 0.5], ["O", "16h", 0, 0.0443, 0.2391]], "relaxed_in": "r²SCAN+U (U = 1 eV on Cr)", "starting_structure": "a calculated one from the Open Quantum Materials Database"}, "ground_state": {"method": "r²SCAN+U", "program": "dft", "energy_above_hull_meV_per_atom": 81, "magnetic_order": "antiferromagnetic", "kind_of_order_is_decided_in_this_method": false}, "notes_on_the_results": {"notes": ["Among the atoms of O, Vzz lies along 8 different directions.", "By Löwdin's projections, O's p orbital along the axis of Vzz holds 1.71 electrons, and the two across it 1.69 each on average. These counts move charge from anions to cations, so they compare only between sites with like neighbours, and to about 0.03 electron. In our tests an imbalance of under 0.2 electron followed the gradient poorly.", "The gradients are those of the magnetic state, whose order, uneven filling of the orbitals or slight distortion can give a site a gradient or an asymmetry that the structure's symmetry forbids. Where it makes a site's atoms differ, the largest is given. Vzz runs from −1.33 to −1.04 at O. An NQR line leaves out the hyperfine field of that order, which would split it.", "The remaining notes are on the crystal's structure and ground state.", "The lowest calculated mixture of competing phases rests on the fitted energy of Cr, with which that metal's compounds are usually off by 0.1 eV for each of its atoms, and seldom by over 0.3. Alloys and other metal-rich compounds of Cr are left out in r²SCAN+U, and one of them might lower the mixture.", "The magnetic order is undecided, since the states that were compared may fill their orbitals differently.", "In its magnetic order, a distortion shifts atoms by up to 0.03 Å, which is averaged out in the structure that is given.", "The electrons with a U may settle in several states, and this is the lowest that a search found in this cell."]}, "run_times": {"this_property": ["r²SCAN+U single point with electric field gradients (14 atoms, 7×7×7 k-mesh, spin-polarised): 31 s on 16 vCPUs (AMD EPYC).", "r²SCAN+U single point (14 atoms, 7×7×7 k-mesh, spin-polarised): 35 s on 16 vCPUs (AMD EPYC).", "Together these used 18 vCPU-minutes."]}}